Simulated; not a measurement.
{"formula": "ScCu2Ga2", "space_group": "Immm", "property": "relaxed structure and formation energy", "method": {"name": "r²SCAN", "program": "dft", "known_error": "On alloys and other crystals with few anions or none in our tests, it missed measured formation enthalpies by 0.05 eV per atom and volumes by 1.5% on average. Its competing phases and elements may have used any of our builds. Put on one zero, their energies agreed within 0.13 meV per atom in nine of ten, but about one magnetic run in fifty ended in another state."}, "notes": ["A learned potential took the relaxation's first steps, and DFT finished it. No distortion of lower symmetry was looked for, except any that an order of spins or orbitals brings, so the crystal may be unstable against one.", "The hull is built from a list of measured and predicted phases of these elements, in the same method. Most of those were relaxed by a learned potential and then loosely by DFT, which in a few left the potential's cell as it was.", "In our tests the cohesive energies of 22 transition metals missed by 0.4 eV per atom on average, and a compound carries its elements' errors in proportion.", "The states at the Fermi level are averaged over about 0.1 eV.", "The formation energy is relative to hcp Sc (ferromagnetic in r²SCAN, unlike the real metal; the moments lower that metal by about 40 meV per Sc atom), fcc Cu and α-Ga.", "Our list of phases has no other structure of this formula, so none was compared."], "structure": {"cell": {"a": 3.24, "b": 4.18, "c": 11.264}, "sites": [["Sc", "2a", 0, 0, 0], ["Cu", "4j", 0.5, 0, 0.2227], ["Ga", "4i", 0, 0, 0.3892]], "relaxed_in": "r²SCAN", "before_relaxation": {"source": "a calculated one from the Alexandria database", "space_group": "Immm", "cell": {"a": 3.242, "b": 4.244, "c": 11.409}, "sites": [["Sc", "2a", 0, 0, 0], ["Cu", "4j", 0.5, 0, 0.2208], ["Ga", "4i", 0, 0, 0.3897]]}}, "values": {"formation_energy_eV_per_atom": -0.382, "energy_above_hull_meV_per_atom": 37, "cohesive_energy_eV_per_atom": 3.88, "band_gap_eV": 0.0, "states_at_fermi_level_per_eV_per_atom": 0.33, "unenhanced_sommerfeld_coefficient_mJ_per_K2_per_mol_of_atoms": 0.78, "density_g_per_cm3": 6.78, "volume_Å3_per_atom": 15.26, "magnetic_order": "none", "dimensions_of_bonding": 3, "is_polar": false, "nearest_neighbours_Å": {"Cu–Ga": 2.44, "Sc–Ga": 2.92}, "neighbours": {"Sc": "8 Ga at 2.92 Å, 4 Cu at 2.99 Å and 2 Sc at 3.24 Å", "Cu": "4 Ga (2 at 2.44 and 2 at 2.48 Å), 4 Cu at 2.71 Å and 2 Sc at 2.99 Å", "Ga": "4 Cu (2 at 2.44 and 2 at 2.48 Å), 1 Ga at 2.50 Å and 4 Sc at 2.92 Å"}, "lowest_mixture_of_other_formulas": [{"formula": "Sc2CuGa3", "space_group": "P3m1", "share_of_atoms": 0.6, "formation_energy_eV_per_atom": -0.629, "structure_is_by_analogy": true}, {"formula": "Cu3Ga", "space_group": "P6_3/mmc", "share_of_atoms": 0.4, "formation_energy_eV_per_atom": -0.105, "structure_is_from": "the Materials Project"}], "energy_above_that_mixture_meV_per_atom": 37}, "notes_on_the_results": {"notes": ["The relaxed crystal is itself among the listed phases, one from Alexandria.", "No lower state came from starting with parallel or opposed spins."]}, "run_times": {"relaxation_and_ground_state": ["The learned potential PET-MAD, first guess at the structure, which DFT may not use (5 atoms): 20 s on 4 vCPUs (AMD EPYC).", "r²SCAN single point, 9 runs: from 7 s (5 atoms, 144 k-points, spin-polarised) to 15 s (10 atoms, 240 k-points, spin-polarised, light settings) on 4 vCPUs (AMD EPYC), summing to 97 s.", "r²SCAN single point, 3 runs (10 atoms, spin-polarised, light settings): from 9 s (256 k-points) to 18 s (288 k-points) on 16 vCPUs, summing to 37 s.", "r²SCAN relaxation (5 atoms, 480 k-points, 7 steps): 17 s on 4 vCPUs (AMD EPYC).", "r²SCAN relaxation (5 atoms, 1,125 k-points, 6 steps): 10 s on 16 vCPUs (AMD EPYC).", "r²SCAN single point with band energies (5 atoms, 576 k-points, bands at 408 k-points): 16 s on 4 vCPUs (AMD EPYC).", "Together these used 23 vCPU-minutes."]}}